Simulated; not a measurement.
{"formula": "Ca2ZrWO6", "space_group": "P2_1/c", "property": "electronic permittivity and Born charges", "method": {"name": "HSE06 perturbation theory, with the ions held, on the structure from r²SCAN+U (U = 3 eV on W), in its magnetic order and averaged over that order's domains", "program": "dft", "known_error": "In our tests of HSE06 on 15 magnetic insulators, beside four in which it gave no value or didn't finish, the electronic permittivity was typically 6% from the measured one, and no crystal's mean error was much over 10%, except in two compounds of Eu, whose values were 20 and 51% too high, but no tested crystal had a moment on a 4d or 5d metal."}, "notes": ["The indices and the reflectance, at normal incidence, hold well below the gap and above the vibrations, and the polarisability is by Clausius and Mossotti's relation. A single permittivity is a mean over directions, and the single index and the reflectance follow from the mean electronic permittivity. The principal indices are listed lowest first, and the birefringence is their spread.", "Tensors have x along a and y in the plane of a and b, and a Born tensor is that of the atom at its site's listed position, with a row for each direction of the field. An element's sites are numbered in the structure's order.", "The structure's stability wasn't tested in HSE06.", "The values leave out spin–orbit coupling.", "The remaining notes are on the crystal's structure and ground state.", "The gap in r²SCAN+U may be too narrow, but a U on Mo or W can also open a gap in a crystal that is really a metal.", "The magnetic orders were compared without spin–orbit coupling, which is strong on W, and can change which is lowest.", "r²SCAN+U can choose the wrong magnetic order, or give one to a crystal that really has none."], "caution": "The crystal's structure or ground state is in some doubt; see the notes after the results.", "values": {"electronic_permittivity": 5.06, "refractive_index": 2.25, "principal_refractive_indices": [2.218, 2.248, 2.28], "birefringence": 0.062, "reflectance_below_the_gap": 0.148, "electronic_polarisability_Å3_per_formula_unit": 17.2, "electronic_permittivity_tensor": [[4.92, 0, 0], [0, 5.2, 0], [0, 0, 5.05]], "born_charges_e": [{"site": "Ca", "mean": 2.48, "tensor": [[2.49, -0.04, -0.05], [-0.24, 2.51, 0.1], [0.01, 0.12, 2.44]]}, {"site": "Zr", "mean": 6.12, "tensor": [[5.94, -0.7, 0.94], [0.44, 6.35, -0.15], [-0.75, 0.19, 6.06]]}, {"site": "W", "mean": 4.69, "tensor": [[4.11, -0.94, -0.1], [-0.62, 4.83, 0.29], [0.38, -0.07, 5.13]]}, {"site": "O1", "mean": -2.65, "tensor": [[-1.8, 0.11, -0.14], [-0.01, -1.62, -0.02], [0.06, 0.08, -4.53]]}, {"site": "O2", "mean": -2.55, "tensor": [[-2.79, 1.46, -0.22], [1.16, -3.2, 0.29], [0.1, 0.1, -1.65]]}, {"site": "O3", "mean": -2.68, "tensor": [[-2.92, -1.41, -0.02], [-1.5, -3.28, 0.2], [0.01, 0.24, -1.84]]}]}, "structure": {"cell": {"a": 5.548, "b": 5.719, "c": 9.645, "beta": 125.19}, "sites": [["Ca", "4e", 0.2659, 0.0528, 0.7493], ["Zr", "2a", 0, 0, 0], ["W", "2d", 0.5, 0, 0.5], ["O", "4e", 0.1521, 0.0355, 0.2552], ["O", "4e", 0.2545, 0.7051, 0.0562], ["O", "4e", 0.3591, 0.2092, 0.0541]], "relaxed_in": "r²SCAN+U (U = 3 eV on W)", "starting_structure": "a guess, made by putting other elements into a known structure and scaling its cell"}, "ground_state": {"method": "r²SCAN+U", "program": "dft", "energy_above_hull_meV_per_atom": 57, "magnetic_order": "antiferromagnetic"}, "notes_on_the_results": {"notes": ["The remaining notes are on the crystal's structure and ground state.", "The lowest calculated mixture of competing phases rests on the fitted energy of W, with which that metal's compounds are usually off by 0.1 eV for each of its atoms, and seldom by over 0.3. Alloys and other metal-rich compounds of W are left out in r²SCAN+U, and one of them might lower the mixture."]}, "run_times": {"this_property": ["HSE06 single point (40 atoms, 12 k-points, spin-polarised): 12 min on 16 vCPUs (Intel Xeon).", "HSE06 DFPT permittivity and Born charges with their ground state (40 atoms, 12 k-points, further k-points of its own for the field's response, spin-polarised): 12 min on 32 vCPUs (Intel Xeon).", "Together these used 9.8 vCPU-hours."]}}